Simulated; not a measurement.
{"formula": "ScTiS", "space_group": "P4/nmm", "property": "electric field gradients and quadrupole couplings", "method": {"name": "r²SCAN", "program": "dft", "known_error": "In our tests on 74 crystals, none a known magnet or with a U, 83 quadrupole couplings lay typically 10% from the measured ones, but small ones can be far off, and in four salts with nearly degenerate d orbitals Fe's Mössbauer splittings were mostly 1.6 to 3 times too large."}, "notes": ["The gradients are for atoms at rest. Vzz is the tensor's principal value of largest size. A coupling is the size of eQVzz/h, for the isotope's tabulated quadrupole moment Q (Stone, IAEA, INDC(NDS)-0833, 2021).", "The gradients are those of the magnetic state, whose order, uneven filling of the orbitals or slight distortion can give a site a gradient or an asymmetry that the structure's symmetry forbids. Where it makes a site's atoms differ, the largest is given. An NQR line leaves out the hyperfine field of that order, which would split it.", "The remaining notes are on the crystal's structure and ground state.", "r²SCAN can give a metal moments that are too large, or that the real one lacks, and can choose the wrong order."], "caution": "Some of these results are doubtful; see the notes after them.", "structure": {"origin_choice": 2, "cell": {"a": 3.61, "c": 8.364}, "sites": [["Sc", "2c", 0.25, 0.25, 0.1922], ["Ti", "2c", 0.25, 0.25, 0.5641], ["S", "2c", 0.25, 0.25, 0.8622]], "relaxed_in": "r²SCAN", "starting_structure": "a calculated one from the Alexandria database"}, "values": {"sites": {"Sc": {"Vzz_1e21_V_per_m2": 0.49, "asymmetry": 0.83, "Vzz_axis": "at right angles to c (towards a neighbouring S)", "isotope": "45Sc", "quadrupole_coupling_size_MHz": 2.63, "highest_NQR_line_MHz": 0.522}, "Ti": {"Vzz_1e21_V_per_m2": 0.75, "asymmetry": 0.42, "isotope": "49Ti", "quadrupole_coupling_size_MHz": 4.47, "highest_NQR_line_MHz": 0.94}, "S": {"Vzz_1e21_V_per_m2": 0.48, "asymmetry": 0.7, "isotope": "33S", "quadrupole_coupling_size_MHz": 0.8, "highest_NQR_line_MHz": 0.431}}}, "ground_state": {"method": "r²SCAN", "program": "dft", "energy_above_hull_meV_per_atom": 57, "magnetic_order": "antiferromagnetic"}, "notes_on_the_results": {"notes": ["At Sc, a coarser mesh of k-points changes the gradient by 9%.", "At Ti and S, a coarser mesh of k-points may change the gradient by up to a quarter, or by 0.04 × 10²¹ V/m² where it is small.", "Where the asymmetry is near 1, Vzz's sign and axis say little."]}, "run_times": {"this_property": ["r²SCAN single point with electric field gradients, 2 runs (12 atoms, spin-polarised): 19 s (392 k-points) and 41 s (810 k-points) on 16 vCPUs (Intel Xeon)."]}}